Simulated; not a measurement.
{"formula": "Mg4Mn9O13", "space_group": "R3m", "property": "orbital make-up of the electronic states", "method": {"name": "r²SCAN+U (U = 1.7 eV on Mn), with Löwdin's projections of the states", "program": "our DFT code", "known_error": "In our tests on eleven compounds of Cr to Ni, VASP's U, which acts on other orbitals than our DFT code's, gave the d states 1 to 9 points more of the valence edge, in one made the lowest empty state another band's, and moved the d states' centre up by up to 0.4 eV and the anion's p down by up to 0.6 in the five where those were compared, while another choice of orbitals often changes a share by 10 to 60% of itself."}, "notes": ["Our DFT code projects the states on free atoms' orbitals, made orthogonal by Löwdin's method, and our own script averages over energy, so counts and shares are approximate.", "A shell's centre is the mean energy of the middle 80% of its filled states, over all its element's atoms, and its marks are the means around their 10% and 90% points. Its count includes its share of the bonds, so a formally empty shell has one too.", "What a shell has below the lowest energy that is counted, as in the 2s bands of N, O and F, is left out, so its count can be short.", "Energies are from the valence-band top, and states are counted down to −12 eV. A shell may have gaps between its marks, so its centre is a mean and needn't be a level. Weight in a distant band can pull a mark far out, and the centre too.", "The U lowers the filled states of the shell that it acts on and raises the empty ones, so these figures depend on its size.", "The shares of the highest filled and the lowest empty state are means over any states that are degenerate with them. Those within 0.3 eV can differ, since a flatter band nearby can outweigh that state.", "The remaining notes are on the crystal's structure and ground state.", "In our tests on oxides of divalent Mn or Ni, the gap in r²SCAN with a U was mostly too narrow, by up to 1.8 eV.", "r²SCAN+U can choose the wrong magnetic order, or give one to a crystal that really has none."], "caution": "Some of these results are doubtful; see the notes after them.", "values": {"filled_shells": {"Mn 3d": {"electrons_per_atom": 5.2, "centre_eV": -2.56, "lower_mark_eV": -5.1, "upper_mark_eV": -0.3}, "O 2p": {"electrons_per_atom": 5.3, "centre_eV": -3.69, "lower_mark_eV": -5.6, "upper_mark_eV": -1.0}}, "shares_within_0.3_eV_of_the_valence_band_top_percent": {"Mn 3d": 52, "O 2p": 44, "the rest": 3}, "shares_within_0.3_eV_of_the_conduction_band_bottom_percent": {"O 2p": 6, "Mn 3d": 1, "the rest": 93}, "shares_of_the_highest_filled_state_percent": {"O 2p": 54, "Mn 3d": 45, "the rest": 1}, "shares_of_the_lowest_empty_state_percent": {"O 2p": 3, "the rest": 97}}, "structure": {"cell": {"a": 3.08, "c": 99.32}, "sites": [["Mg", "3a", 0, 0, 0], ["Mg", "3a", 0, 0, 0.0746], ["Mg", "3a", 0, 0, 0.1514], ["Mg", "3a", 0, 0, 0.6908], ["Mn", "3a", 0, 0, 0.2292], ["Mn", "3a", 0, 0, 0.3081], ["Mn", "3a", 0, 0, 0.3827], ["Mn", "3a", 0, 0, 0.4595], ["Mn", "3a", 0, 0, 0.5362], ["Mn", "3a", 0, 0, 0.6151], ["Mn", "3a", 0, 0, 0.7665], ["Mn", "3a", 0, 0, 0.8433], ["Mn", "3a", 0, 0, 0.9222], ["O", "3a", 0, 0, 0.036], ["O", "3a", 0, 0, 0.113], ["O", "3a", 0, 0, 0.1898], ["O", "3a", 0, 0, 0.2687], ["O", "3a", 0, 0, 0.3454], ["O", "3a", 0, 0, 0.4198], ["O", "3a", 0, 0, 0.4966], ["O", "3a", 0, 0, 0.5757], ["O", "3a", 0, 0, 0.6548], ["O", "3a", 0, 0, 0.7295], ["O", "3a", 0, 0, 0.8062], ["O", "3a", 0, 0, 0.8827], ["O", "3a", 0, 0, 0.9616]], "relaxed_in": "r²SCAN+U (U = 1.7 eV on Mn)", "starting_structure": "a calculated one from the Materials Project"}, "ground_state": {"method": "r²SCAN+U", "program": "our DFT code", "energy_above_hull_meV_per_atom": 14, "magnetic_order": "antiferromagnetic"}, "notes_on_the_results": {"notes": ["The rest of the states lies in shells that aren't named, such as most elements' outer s, or in no orbital, as between the atoms. At the conduction-band bottom it is so large that the named shells are a poor description. Most metals' empty p shells aren't projected on, so their neighbours' counts and shares take in part of that weight.", "The remaining notes are on the crystal's structure and ground state.", "In its magnetic order, a distortion strains the crystal by up to 0.7% and shifts atoms by up to 0.06 Å, which is averaged out in the structure that is given."]}, "run_times": {"this_property": ["Our DFT code, r²SCAN+U single point with density of states (52 atoms, 120 k-points, 594-point k-mesh for the density of states, spin-polarised): 18 min on 16 vCPUs (AMD EPYC)."]}}